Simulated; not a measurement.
{"formula": "C14H18Cl2N2PdS2", "space_group": "P2_1/c", "property": "effective masses", "method": {"name": "r²SCAN+rVV10 without spin–orbit coupling or phonons, as the bare bands' conductivity masses, averaged over each edge's carriers at 300 K", "program": "The DFT code and BoltzTraP2 26.3.1"}, "notes": ["A carrier's mass is the harmonic mean over directions.", "The distance to the next band is the least at one k-point, among the states within 0.1 eV of the edge.", "A density-of-states mass gives the effective density of states at 300 K, and can lie under the conductivity mass where a band isn't parabolic.", "Values are capped at 50 mₑ. A heavier mass is only rough, and the interpolation's noise can make it far too light.", "Coordinates of k are in the reciprocal axes of the conventional cell."], "caution": "The crystal's structure or ground state is in some doubt; see the notes after the results.", "values": {"electron_mass_mₑ": 12, "electron_masses_by_direction_mₑ": {"along b": 4.1, "at 2° from the normal to the ab plane": "over 50", "at 2° from a": "over 50"}, "electron_density_of_states_mass_mₑ": 13, "effective_density_of_conduction_states_at_300_K_per_cm3": 1.2e+21, "conduction_bottom_at": "zone-boundary point k = (0, 0.5, 0.5)", "distance_to_the_next_conduction_band_eV": 0.0, "hole_mass_mₑ": 6.4, "hole_masses_by_direction_mₑ": {"normal to the ab plane": 4.2, "along b": 7.4, "along a": 10}, "hole_density_of_states_mass_mₑ": 4.4, "effective_density_of_valence_states_at_300_K_per_cm3": 2.3e+20, "valence_top_at": "Γ", "distance_to_the_next_valence_band_eV": 0.0}, "structure": {"cell": {"a": 14.415, "b": 7.845, "c": 7.472, "beta": 101.91}, "sites": [["N", "4e", 0.0818, 0.0757, 0.2478], ["H", "4e", 0.0387, 0.1462, 0.3129], ["H", "4e", 0.0985, 0.5342, 0.8213], ["H", "4e", 0.1006, 0.0863, 0.7513], ["H", "4e", 0.2401, 0.5747, 0.2153], ["H", "4e", 0.2439, 0.5554, 0.6943], ["H", "4e", 0.323, 0.6729, -0.0041], ["H", "4e", 0.3738, 0.7372, 0.2245], ["H", "4e", 0.3863, 0.1055, 0.1568], ["H", "4e", 0.4445, 0.7369, 0.057], ["Pd", "2a", 0, 0, 0], ["C", "4e", 0.1632, 0.1541, 0.7308], ["C", "4e", 0.1643, 0.1689, 0.2284], ["C", "4e", 0.2428, 0.0629, 0.7102], ["C", "4e", 0.2451, 0.0827, 0.2025], ["C", "4e", 0.3239, 0.1482, 0.684], ["C", "4e", 0.3242, 0.1732, 0.1803], ["C", "4e", 0.387, 0.6719, 0.1035], ["S", "4e", 0.4272, 0.0433, 0.6539], ["Cl", "4e", 0.0779, 0.7399, 0.0328]], "relaxed_in": "r²SCAN+rVV10", "starting_structure": "a measured one from the Crystallography Open Database"}, "ground_state": {"method": "r²SCAN+rVV10", "program": "dft", "energy_above_hull_meV_per_atom": 181, "magnetic_order": "none"}, "notes_on_the_results": {"notes": ["Electrons, whose edge lies at the zone-boundary point k = (0, 0.5, 0.5): 4.07 mₑ along b, 120 at 2° from the normal to the ab plane and 330 at 2° from a, with a harmonic mean of 11.7. Their density-of-states mass, with all bands and valleys, is 13.4 mₑ. Two bands meet at the edge, to within 5 meV.", "The remaining notes are on the crystal's structure and ground state.", "In our tests on crystals of molecules, so narrow a gap in r²SCAN+rVV10 was typically 25 to 40% narrower than HSE06's."], "on_the_method": {"known_error": "We have no test on crystals of molecules or on bands as narrow as its electrons' and holes', whose masses depend strongly on the functional, and whose real carriers often hop as small polarons."}}, "run_times": {"this_property": ["r²SCAN+rVV10 single point with band energies, 6 runs (78 atoms, 12 k-points): from 13 s (bands at 27 k-points) to 2.8 min (bands at 320 k-points) on 16 vCPUs, summing to 7.5 min.", "BoltzTraP2, band interpolation and Boltzmann transport (78 atoms, 6 bands, 197 irreducible k-points): 2 s on 4 vCPUs (AMD EPYC).", "Together these used 2.0 vCPU-hours."]}}